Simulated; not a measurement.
{"formula": "YCrIrO6", "space_group": "P-31c", "property": "magnetocrystalline anisotropy and orbital moments", "method": {"name": "r²SCAN with spin–orbit coupling, in the projected form, by second variation", "program": "dft", "known_error": "Our tests hardly cover such a crystal, and so don't give its error. r²SCAN has no unique form for spins that can tilt. On 60 random magnets with small cells, in the DFT code but with older PAW data and coarser k-meshes, the spin–orbit part in its multicollinear form, which we trust less, differed from the projected form's by a median of 21%, and had the other sign for 6. In the projected form, second variation came within 10% of self-consistent runs for 56 of the 58 of those that had both."}, "notes": ["These values belong to the calculated collinear order, which may well not be the real one, and another order would have others.", "With so heavy an element, second variation can be a third off a self-consistent result.", "With 4d and 5d ions we have set three insulators against measurements, whose sizes are uncertain by a factor of two or three. For SrRu₂O₆ and NaOsO₃ r²SCAN gave the measured easy axis, but a smaller size, by up to about five times, or fifteen with canting left out. For (NH₄)₂ReF₆, with rubidium standing in for its ammonium, it gave about twice the size that a powder's susceptibility suggests, and the other sign.", "The anisotropy is for 0 K, and includes the dipolar energy. We haven't tested the orbital moments against measurements.", "The remaining notes are on the crystal's structure and ground state.", "The magnetic orders were compared without spin–orbit coupling, which is strong on Ir, and can change which is lowest.", "r²SCAN+U can choose the wrong magnetic order, or give one to a crystal that really has none."], "caution": "The crystal's structure or ground state is in some doubt; see the notes after the results.", "structure": {"cell": {"a": 5.083, "c": 9.688}, "sites": [["Y", "2b", 0, 0, 0], ["Cr", "2c", "1/3", "2/3", 0.25], ["Ir", "2d", "2/3", "1/3", 0.25], ["O", "12i", 0.0027, 0.3631, 0.6405]], "relaxed_in": "r²SCAN+U (U = 1 eV on Cr)", "starting_structure": "a calculated one from the Open Quantum Materials Database"}, "values": {"anisotropy_constant_MJ_per_m3": 13.7, "anisotropy_energy_meV_per_magnetic_atom": 4.6, "easy_axis": "c", "direction_is_clear_of_the_known_error": null, "orbital_moments_μB": {"spins along c": {"Cr": -0.07, "Ir": 0.023, "O": 0.014}, "spins along [1 −1 0]": {"Cr": -0.063, "Ir": 0.042, "O": 0.013}}}, "ground_state": {"method": "r²SCAN+U", "program": "dft", "energy_above_hull_meV_per_atom": 46, "magnetic_order": "antiferromagnetic", "kind_of_order_is_decided_in_this_method": false}, "notes_on_the_results": {"notes": ["In the calculated order, spins are opposed in all of the Cr–Ir pairs at 2.93 Å. The real crystal's pattern can be another.", "These values may be far off, even in sign, since it is an insulator whose Ir has a d orbital of the minority spin that is 57% full.", "Spin–orbit coupling is added to the collinear state by second variation. In r²SCAN the spin moments within atomic spheres are Cr ±2.13, Ir ±0.99, O ±0.16 μB. This calculation leaves out the U, so its moments and gap differ from the ground state's. The magnetic atoms are taken to be those of Cr and Ir. Without spin–orbit coupling, and on a rough k-mesh, the gap is about 0.5 eV.", "The easy axis comes out as c. Spins at right angles to it, along [1 −1 0], cost 4.64 meV per magnetic atom more, so K = 13.73 MJ/m³, to within about 0.06 from the k-points and their smearing.", "In meV per magnetic atom, the energy along [1 −1 0] less that along c is made of +4.63 from spin–orbit coupling in second variation and +0.01 from the dipolar fields between the atoms (without a sample's shape). Half the change in each element's spin–orbit energy is Y −0.02, Cr +0.03, Ir +4.52, O +0.05. That splits what two elements cause together equally between them, and would add up to the first part if second order were exact.", "Orbital moments are means over a site's atoms, projected on orthogonalised (Löwdin) atomic orbitals, in second variation, and positive where parallel to the atom's spin.", "The dipolar part is summed over the spin density of the run without spin–orbit coupling. It leaves out each atom's field on itself, taking an atom to be all the points that lie nearest to it. With touching spheres as the atoms, it would be +0.02 meV per magnetic atom, in place of +0.01.", "In its projected form, r²SCAN sees the spin density only along the direction that is being tested, so a tilt of the spins away from that direction has no exchange field.", "The finest k-mesh has 600 points, with a smearing of 0.05 eV. The directions are compared by their free energies at that smearing. The PAW data and the cutoff, of 627 eV, are the defaults of the DFT code.", "The remaining notes are on the crystal's structure and ground state.", "The crystal has moments on Ir, which has no U, and in our tests on such compounds the gap in r²SCAN+U was typically a third of HSE06's."]}, "run_times": {"this_property": ["r²SCAN single point (18 atoms, 75 k-points, spin-polarised): 22 s on 4 vCPUs (Intel Xeon).", "NumPy and SciPy, dipolar sum over the spin density: 13 s on 4 vCPUs (Intel Xeon).", "r²SCAN single point with force-theorem magnetic anisotropy, continued from the converged state (18 atoms, 75 k-points, 600-point k-mesh for the non-self-consistent bands, spin-polarised): 2.6 min on 4 vCPUs (Intel Xeon).", "Together these used 13 vCPU-minutes."]}}